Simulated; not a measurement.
{"formula": "Mg14ZnSn", "space_group": "P-6m2", "property": "relaxed structure and formation energy", "method": {"name": "r²SCAN", "program": "dft", "known_error": "On alloys and other crystals with few anions or none in our tests, it missed measured formation enthalpies by 0.05 eV per atom and volumes by 1.5% on average. Its competing phases and elements may have used any of our builds. Put on one zero, their energies agreed within 0.13 meV per atom in nine of ten, but about one magnetic run in fifty ended in another state."}, "notes": ["A learned potential took the relaxation's first steps, and DFT finished it. No distortion of lower symmetry was looked for, except any that an order of spins or orbitals brings, so the crystal may be unstable against one.", "The values with spin–orbit coupling rest on a further run, with no atom moved. All the others leave it out.", "The hull is built from a list of measured and predicted phases of these elements, in the same method. Most of those were relaxed by a learned potential and then loosely by DFT, which in a few left the potential's cell as it was.", "The states at the Fermi level are averaged over about 0.1 eV.", "A label such as Mg1 counts that element's sites, in the structure's order.", "The formation energy is relative to hcp Mg, hcp Zn and grey Sn.", "The relaxed crystal is itself among the listed phases, one from the Materials Project.", "r²SCAN puts grey tin, the reference for Sn, about 0.1 eV per atom too far below white tin, the metal (against the real difference in Mehl et al., arXiv:2010.07168). So a metal's formation energy can be about 0.1 eV too high for each Sn atom, as our fit to measured intermetallics also finds, with a wide scatter. That changes its energy above the hull only where elemental Sn is a competing phase."], "caution": "Some of these results are doubtful; see the notes after them.", "structure": {"cell": {"a": 6.286, "c": 10.236}, "sites": [["Mg", "2g", 0, 0, 0.2502], ["Mg", "3j", 0.8345, 0.1655, 0], ["Mg", "3k", 0.8334, 0.1666, 0.5], ["Mg", "6n", 0.4989, 0.5011, 0.2439], ["Zn", "1c", "1/3", "2/3", 0], ["Sn", "1d", "1/3", "2/3", 0.5]], "relaxed_in": "r²SCAN", "before_relaxation": {"source": "a calculated one from the Materials Project", "space_group": "P-6m2", "cell": {"a": 6.304, "c": 10.384}, "sites": [["Mg", "2g", 0, 0, 0.2483], ["Mg", "3j", 0.8334, 0.1666, 0], ["Mg", "3k", 0.8334, 0.1666, 0.5], ["Mg", "6n", 0.4992, 0.5008, 0.245], ["Zn", "1c", "1/3", "2/3", 0], ["Sn", "1d", "1/3", "2/3", 0.5]]}}, "values": {"formation_energy_eV_per_atom": -0.017, "energy_above_hull_meV_per_atom": 47, "cohesive_energy_eV_per_atom": 1.81, "band_gap_eV": 0.0, "states_at_fermi_level_per_eV_per_atom": 0.38, "unenhanced_sommerfeld_coefficient_mJ_per_K2_per_mol_of_atoms": 0.89, "density_g_per_cm3": 2.49, "volume_Å3_per_atom": 21.89, "magnetic_order": "none", "formation_energy_with_spin_orbit_eV_per_atom": -0.017, "band_gap_with_spin_orbit_eV": 0.0, "states_at_fermi_level_with_spin_orbit_per_eV_per_atom": 0.38, "dimensions_of_bonding": 3, "is_polar": false, "nearest_neighbours_Å": {"Mg–Zn": 3.08, "Mg–Mg": 3.09, "Mg–Sn": 3.14}, "neighbours": {"Mg1": "12 Mg (3 at 3.13 and 9 at 3.14 Å) [anticuboctahedron]", "Mg2": "10 Mg at 3.09 to 3.17 Å and 2 Zn at 3.14 Å [anticuboctahedron]", "Mg3": "10 Mg (6 at 3.14 and 4 at 3.19 Å) and 2 Sn at 3.14 Å [anticuboctahedron]", "Mg4": "1 Zn at 3.08 Å, 10 Mg at 3.09 to 3.19 Å and 1 Sn at 3.18 Å [anticuboctahedron]", "Zn": "12 Mg (6 at 3.08 and 6 at 3.14 Å) [anticuboctahedron]", "Sn": "12 Mg (6 at 3.14 and 6 at 3.18 Å) [anticuboctahedron]"}, "lowest_mixture_of_other_formulas": [{"formula": "Mg", "share_of_atoms": 0.719}, {"formula": "Mg2Sn", "space_group": "Fm-3m", "share_of_atoms": 0.188, "formation_energy_eV_per_atom": -0.26, "structure_is_from": "the Materials Project"}, {"formula": "MgZn2", "space_group": "P6_3/mmc", "share_of_atoms": 0.094, "formation_energy_eV_per_atom": -0.165, "structure_is_from": "the Materials Project"}], "energy_above_that_mixture_meV_per_atom": 47}, "notes_on_the_results": {"notes": ["Learned potentials relaxed some other structures of this formula and put them higher, and DFT didn't calculate them, so one may still be lower. The nearest is in space group Amm2, and is estimated to lie about 5 meV per atom higher.", "No moments survive from a start with parallel spins."]}, "run_times": {"relaxation_and_ground_state": ["r²SCAN single point, 3 runs (16 atoms): from 16 s (144 k-points, light settings) to 28 s (144 k-points, spin-polarised, light settings) on 4 vCPUs (AMD EPYC), summing to 64 s.", "r²SCAN relaxation, 3 runs (16 atoms): from 10 s (144 k-points, 5 steps) to 25 s (847 k-points, 3 steps) on 16 vCPUs (AMD EPYC), summing to 49 s.", "r²SCAN single point with band energies (16 atoms, 196 k-points, bands at 88 k-points): 19 s on 16 vCPUs (AMD EPYC).", "r²SCAN single point with density of states (16 atoms, 75 k-points, 600-point k-mesh for the density of states): 15 s on 16 vCPUs (AMD EPYC).", "r²SCAN+SOC single point with density of states (16 atoms, 75 k-points, 600-point k-mesh for the density of states): 25 s on 16 vCPUs (AMD EPYC).", "Together these used 33 vCPU-minutes."]}}